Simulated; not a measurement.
{"formula": "LuSBr", "space_group": "Pmmn", "property": "lattice thermal conductivity", "of": {"temperature_K": 600}, "method": {"name": "the phonons' Boltzmann equation with three-phonon, four-phonon and isotope scattering, and wave-like tunnelling between branches, on forces from r²SCAN+rVV10", "program": "The DFT code, phono3py 4.13 and FourPhonon 1.3, with our own scripts for the force constants", "known_error": "In our test of r²SCAN+rVV10 near 300 K on 14 crystals of layers or chains, and none of molecules, it was typically a factor of 1.4 from the measured value, and mostly too high."}, "notes": ["The crystal is taken as perfectly ordered, and any mixing of its elements on one kind of site, as in a solid solution, would usually lower the conductivity, and greatly if their masses differ widely.", "The conductivity is a mean over directions, for the perfect lattice as it is at 0 K, whether or not that survives to this temperature.", "The force constants were fitted to the forces in 156 randomly displaced supercells, with Born charges found by perturbation theory with r²SCAN.", "Across weak bonds the value is the least sure: in three layered crystals, other random supercells moved it by 11 to 24%, and the ratio of the best direction to the worst by up to 37%.", "The strongest bonds set the cubic forces' share, which says little of a loosely held atom.", "The carriers' medians are weighted by the heat that each mode carries, and that of the free path needn't be the product of the other two. These medians follow whichever modes still carry the heat, so more scattering can raise them.", "The carriers' speed along a direction is only its part that way, and the figures that name no direction are of the mean.", "Branches are counted from the lowest at each wavevector.", "The phonons' mesh has 1,989 wavevectors, and a listed mode's share of the heat is that of all its equivalent wavevectors together. The modes nearest Γ also stand for the longer waves that the mesh misses, so their shares, and those of the lowest frequencies, depend on the mesh. The four-phonon rates are sampled at random, so the lifetime and share of a mode that is scattered mostly that way can be far off.", "Tunnelling between branches is in the conductivity, and is left out of the shares of the heat and of the medians.", "The grains' walls are taken to scatter every phonon. The values by axis within one grain have the bulk crystal's tunnelling.", "Wavevectors q are in the reciprocal axes of the conventional cell.", "The remaining notes are on the crystal's structure and ground state.", "The gap in r²SCAN+rVV10 is typically 20 to 30% too narrow, by our tests."], "caution": "The crystal's structure or ground state is in some doubt; see the notes after the results.", "values": {"conductivity_W_per_m_K": 2.0, "conductivity_by_axis_W_per_m_K": {"a": 3.0, "b": 2.6, "c": 0.33}, "isotopically_pure_conductivity_W_per_m_K": 2.0, "conductivity_in_100_nm_grains_W_per_m_K": 1.6, "conductivity_by_axis_within_one_100_nm_grain_W_per_m_K": {"a": 2.3, "b": 2.1, "c": 0.28}, "frequency_below_which_heat_is_carried_in_100_nm_grains_cm-1": {"50%": 54, "90%": 184}, "percent_of_heat_by_the_lowest_three_branches_in_100_nm_grains": 53, "lattice_thermal_diffusivity_mm2_per_s": 1.3, "isochoric_heat_capacity_MJ_per_m3_K": 1.48, "heat_carriers": {"median_free_path_nm": 11, "median_speed_km_per_s": 1.8, "median_lifetime_ps": 6.4, "percent_of_heat_capacity_that_carries_half_the_heat": 3.4}, "heat_carriers_along_the_best_direction": {"median_speed_km_per_s": 1.5, "median_lifetime_ps": 7.2, "percent_of_heat_capacity_that_carries_half_the_heat": 1.7}, "heat_carriers_along_the_worst_direction": {"median_speed_km_per_s": 0.73, "median_lifetime_ps": 9.3, "percent_of_heat_capacity_that_carries_half_the_heat": 0.68}, "frequency_below_which_heat_is_carried_cm-1": {"50%": 43, "90%": 131}, "percent_of_heat_by_frequency_cm-1": {"0 to 25": 23, "25 to 50": 34, "50 to 75": 14, "75 to 100": 13, "100 to 125": 6, "125 to 150": 2, "150 to 175": 1, "175 to 200": 0, "200 to 225": 1, "225 to 250": 2, "over 250": 5}, "percent_of_heat_by_branch": {"1": 16, "2": 23, "3": 21, "4": 4, "5": 5, "6": 5, "7 to 18": 25}, "modes_that_carry_the_most_heat": [{"branch": 3, "at": "q = (1/17, 0, 0)", "equivalent_wavevectors": 2, "frequency_cm-1": 19, "speed_km_per_s": 3.8, "lifetime_ps": 73, "percent_of_heat": 2.9}, {"branch": 3, "at": "q = (1/17, 1/13, 1/9)", "equivalent_wavevectors": 8, "frequency_cm-1": 29, "speed_km_per_s": 3.6, "lifetime_ps": 17, "percent_of_heat": 1.7}, {"branch": 3, "at": "q = (1/17, 1/13, 0)", "equivalent_wavevectors": 4, "frequency_cm-1": 27, "speed_km_per_s": 3.8, "lifetime_ps": 26, "percent_of_heat": 1.6}, {"branch": 2, "at": "q = (0, 1/13, 0)", "equivalent_wavevectors": 2, "frequency_cm-1": 10, "speed_km_per_s": 2.1, "lifetime_ps": 140, "percent_of_heat": 1.6}, {"branch": 2, "at": "q = (1/17, 0, 0)", "equivalent_wavevectors": 2, "frequency_cm-1": 11, "speed_km_per_s": 2.2, "lifetime_ps": 120, "percent_of_heat": 1.6}, {"branch": 2, "at": "q = (1/17, 1/13, 0)", "equivalent_wavevectors": 4, "frequency_cm-1": 18, "speed_km_per_s": 2.5, "lifetime_ps": 51, "percent_of_heat": 1.4}, {"branch": 2, "at": "q = (1/17, 1/13, 1/9)", "equivalent_wavevectors": 8, "frequency_cm-1": 20, "speed_km_per_s": 2.4, "lifetime_ps": 30, "percent_of_heat": 1.4}, {"branch": 3, "at": "q = (1/17, 0, 1/9)", "equivalent_wavevectors": 4, "frequency_cm-1": 21, "speed_km_per_s": 3.5, "lifetime_ps": 24, "percent_of_heat": 1.3}], "heat_capacity_weighted_anharmonic_linewidth_percent_of_frequency": 3.4, "that_linewidth_without_four_phonon_scattering_percent": 1.9, "cubic_forces_at_classical_thermal_displacements_percent_of_harmonic": 26, "four_phonon_percent_of_heat_carrying_phonons_scattering": 28, "tunnelling_percent_of_conductivity": 5}, "structure": {"origin_choice": 2, "cell": {"a": 3.928, "b": 5.26, "c": 7.991}, "sites": [["Lu", "2a", 0.25, 0.25, 0.1355], ["S", "2b", 0.25, 0.75, 0.0922], ["Br", "2b", 0.25, 0.75, 0.6246]], "relaxed_in": "r²SCAN+rVV10", "starting_structure": "a calculated one from the Materials Project"}, "ground_state": {"method": "r²SCAN+rVV10", "program": "dft", "energy_above_hull_meV_per_atom": 0, "magnetic_order": "none"}, "notes_on_the_results": {"notes": ["The conductivity would be 56% higher without four-phonon scattering, and 2% lower in the relaxation-time approximation. The rise without four-phonon scattering is more than those collisions' share suggests, partly since it rests on modes with little other scattering, which are sampled coarsely.", "Our own correction for the longest sound waves, which phono3py's mesh samples poorly, gives 7% of the conductivity.", "Tunnelling isn't calculated again for the mean values without four-phonon scattering, with one isotope of each element and in grains, but is held at 0.09 W/(m K).", "By the fitted force constants, the lowest optical mode at Γ is 54 cm⁻¹, moving the atoms mostly along b, with 72% of its kinetic energy on Br and 26% on Lu; and the lowest mode of the waves that double the cell, at q = (0, 0, 1/2), is 21 cm⁻¹, moving the atoms mostly along a, with 65% of its kinetic energy on Lu, 23% on Br and 12% on S. Under 40 cm⁻¹ the fit can be off by tens of cm⁻¹, and can hide a weak instability.", "A separate calculation of its harmonic spectrum, by frozen waves, found no imaginary mode at its own wavevectors.", "The remaining notes are on the crystal's structure and ground state.", "Learned potentials relaxed some other structures of this formula and put them higher, and DFT didn't calculate them, so one may still be lower."]}, "run_times": {"this_property": ["Drawing of randomly displaced supercells: 1 s on 4 vCPUs (Intel Xeon).", "r²SCAN+rVV10 single point, 112 runs: from 11 s (18 atoms, 6 k-points) to 27 s (30 atoms, 6 k-points) on 4 vCPUs, summing to 35 min.", "r²SCAN+rVV10 single point, 48 runs: from 8 s (30 atoms, 2×2×2 k-mesh) to 16 s (30 atoms, 8 k-points) on 16 vCPUs, summing to 9.0 min.", "r²SCAN DFPT permittivity and Born charges with their ground state (6 atoms, 48 k-points, further k-points of its own for the field's response): 44 s on 4 vCPUs (AMD EPYC).", "phono3py and FourPhonon, phonon Boltzmann transport with three-phonon scattering and randomly sampled four-phonon processes, after a fit of force constants to given forces (6 atoms, 1,989 three-phonon q-points): 3.9 min on 16 vCPUs (AMD EPYC).", "Together these used 5.8 vCPU-hours."]}}